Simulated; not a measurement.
{"formula": "AcCrO3", "space_group": "Pm-3m", "property": "refractive index and optical absorption", "method": {"name": "r²SCAN+U by independent particles, moved to HSE06's gap, without excitons, local fields, phonons or spin–orbit coupling", "program": "dft", "known_error": "We have no test on magnets, and in our tests on 54 other crystals with direct gaps over 1.2 eV, it missed the refractive index measured below the gap by 3% on average."}, "notes": ["In a magnet one shift for all transitions is crude, and those within an ion's own shell, which colour many such crystals, are missing.", "The onsets share the error of HSE06's gap. In our tests on 44 magnetic insulators of 3d metals, HSE06 missed the measured gap, mostly an edge of absorption, by 0.7 eV on average, and was usually too wide.", "The remaining notes are on the crystal's structure and ground state.", "In our tests on oxides, the gap in r²SCAN with a U missed measured ones by 0.5 eV on average, and was about as often too wide as too narrow.", "r²SCAN+U can choose the wrong magnetic order, or give one to a crystal that really has none."], "structure": {"cell": {"a": 3.939}, "sites": [["Cr", "1a", 0, 0, 0], ["Ac", "1b", 0.5, 0.5, 0.5], ["O", "3d", 0.5, 0, 0]], "relaxed_in": "r²SCAN+U (U = 1 eV on Cr)", "starting_structure": "a calculated one from the Materials Project"}, "values": {"refractive_index_at_long_wavelengths": 2.15, "electronic_permittivity": 4.61, "refractive_index_at_589_nm": 2.19, "abbe_number": 39, "onset_of_direct_absorption_at_1_per_μm_eV": 4.71, "onset_above_band_gap_eV": 0.35, "onset_of_direct_absorption_at_10_per_μm_eV": 5.43, "direct_absorption_at_589_nm_per_μm": 0, "efficiency_of_an_ideal_solar_cell_0.5_μm_thick_by_direct_absorption_percent": 0.0}, "ground_state": {"method": "r²SCAN+U", "program": "dft", "energy_above_hull_meV_per_atom": 0, "magnetic_order": "antiferromagnetic"}, "notes_on_the_results": {"notes": ["Every transition is moved up by 1.56 eV, which makes the least direct gap 4.50 eV, as in HSE06. The band gap in HSE06 is 4.36 eV, and without phonons nothing is absorbed between the two.", "The transition across r²SCAN+U's least direct gap is forbidden or nearly so: its Kane energy 2|p|²/m is under 0.01 eV. The first transition at that point whose mean Kane energy is 1 eV or more lies 1.91 eV higher.", "Up to 12 eV, the mean ε₂, smoothed by 0.1 eV, has 6 peaks, of which the lowest in energy and the most prominent are 0.85 at 5.4 eV, 4.6 at 6.1 eV, 6.0 at 8.0 eV and 7.0 at 9.8 eV."]}, "run_times": {"this_property": ["HSE06 single point (10 atoms, 4×4×4 k-mesh, spin-polarised): 51 s on 16 vCPUs (Intel Xeon).", "r²SCAN+U single point with independent-particle optics, 2 runs (10 atoms, 7×7×7 k-mesh, spin-polarised): 18 s (1 k-point for the optics, 50 empty bands) and 2.9 min (63 empty bands, k·p interpolation between the k-points) on 4 vCPUs (AMD EPYC).", "Together these used 26 vCPU-minutes."]}}